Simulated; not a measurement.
{"formula": "Al2SbAs", "space_group": "I-42d", "property": "band gap's change with temperature", "method": {"name": "the non-adiabatic theory of Allen, Heine and Cardona, with r²SCAN's electrons and harmonic phonons from displaced atoms in a supercell, and a learned potential's thermal expansion", "program": "VASP 6.6.1, with our DFT code for the Born charges, the electronic permittivity and the expansion's effect on the gap; UPET 0.3.1 for the learned potentials; phonopy 4.13.0 to test the phonons; and our own scripts for the force constants, the longest polar waves, Fröhlich's estimate and the expansion", "known_error": "In our tests on tetrahedral group IV, III–V and II–VI semiconductors, 12 slopes near 300 K were typically 12% off measurement, mostly too gentle, and 15 zero-point shifts 40% off (most against the values in Miglio et al., arXiv:2011.12765), mostly too large in size, but other crystals may err far more: in LiH the method missed nearly all of the gap's measured fall from 0 to 300 K."}, "notes": ["Each shift, and each change of the cell, is from the static crystal, whose atoms are at rest. A band edge's shift is positive upward in energy. The edges' wave vectors are the ground state's, and a real or warm crystal may order its valleys otherwise. Excitons, spin–orbit coupling and the phonons' anharmonicity are left out.", "The thermal expansion is by the quasi-harmonic approximation to first order, in the learned potential PET-OMAD, on a structure that the potential relaxed and DFT didn't. Its strains are put on the cell that is given, and DFT gives their effect on the gap.", "Such potentials' expansions are typically 10 to 20% off measurement, and sometimes far more, and they often err on which axis expands more.", "The phonons were calculated in one supercell, of 64 atoms and with one wave vector for its electrons, and interpolated to a mesh of 20×20×20, with a correction for longer polar waves.", "The interpolation has the atoms' dipoles but not their quadrupoles, which overstates the piezoelectric coupling to sound, and can steepen the gap's fall by a few hundredths of a meV/K.", "With Sb, spin–orbit coupling can change an edge and its shift.", "The vibrations are calculated without rVV10, in the cell that was relaxed with it.", "Fröhlich's binding, αħω, is what the field of the polar phonons alone would give a carrier at its band edge, and is only for comparison. Its mass is the square of the mean of √m over directions and over the edge's bands, a polar phonon's energy from the edge.", "The gap at 300 K is the ground state's gap without spin–orbit coupling plus the shift, so it has that gap's error.", "The remaining notes are on the crystal's structure and ground state.", "The gap in r²SCAN+rVV10 is typically 20 to 30% too narrow, by our tests.", "With spin–orbit coupling a gap in r²SCAN+rVV10 is usually too narrow, so it needn't be nearer the real one than the gap without."], "caution": "Some of these results are doubtful; see the notes after them.", "values": {"slope_at_300_K_meV_per_K": -0.32, "zero_point_shift_meV": -55, "shift_at_300_K_meV": -123, "change_from_0_to_300_K_meV": -68, "band_gap_at_300_K_in_r²SCAN+rVV10_eV": 1.39, "by_vibrations_at_a_fixed_lattice": {"slope_at_300_K_meV_per_K": -0.37, "zero_point_shift_meV": -64, "shift_at_300_K_meV": -139}, "by_thermal_expansion": {"slope_at_300_K_meV_per_K": 0.04, "zero_point_shift_meV": 9, "shift_at_300_K_meV": 16}, "valence_edge_at_a_fixed_lattice": {"at": "Γ", "slope_at_300_K_meV_per_K": 0.2, "zero_point_shift_meV": 32, "shift_at_300_K_meV": 74}, "conduction_edge_at_a_fixed_lattice": {"at": "Γ", "slope_at_300_K_meV_per_K": -0.17, "zero_point_shift_meV": -32, "shift_at_300_K_meV": -66}, "frohlich_coupling": {"hole": 0.21, "electron": 0.17}, "frohlich_binding_meV": {"hole": 10, "electron": 8}, "frohlich_mass_m_e": {"hole": 0.57, "electron": 0.38}, "mean_electronic_permittivity": 9.4, "mean_static_permittivity": 11.0, "mean_polar_phonon_meV": 46, "mean_phonon_meV": 27, "rms_displacement_along_one_axis_pm": {"Al": {"0 K": 5.3, "300 K": 9.6}, "As": {"0 K": 4.2, "300 K": 8.9}, "Sb": {"0 K": 3.8, "300 K": 9.1}}, "volume_change_in_a_learned_potential_percent": {"0 K": 0.45, "300 K": 0.6}, "axes_change_at_300_K_in_a_learned_potential_percent": {"a": 0.16, "c": 0.27}}, "structure": {"cell": {"a": 5.915, "c": 11.782}, "sites": [["Al", "8d", 0.2764, 0.25, 0.125], ["Sb", "4a", 0, 0, 0], ["As", "4b", 0, 0, 0.5]], "relaxed_in": "r²SCAN+rVV10", "starting_structure": "a calculated one from the Alexandria database"}, "ground_state": {"method": "r²SCAN+rVV10", "program": "our DFT code", "energy_above_hull_meV_per_atom": 19, "band_gap_eV": 1.51, "band_gap_with_spin_orbit_eV": 1.38, "magnetic_order": "none"}, "notes_on_the_results": {"notes": ["A second learned potential, PET-MAD, gives its own expansion, likewise of a structure that it relaxed, which moves the gap by +6 meV at 0 K and +9 meV at 300 K, with a slope of +0.020 meV/K.", "Halving that mesh moves the shifts at 0 and 300 K by 2 and 1 meV, and the slope by 0.01 meV/K.", "Another valley lies close to the conduction edge, and may shift differently.", "In VASP's runs for the vibrations, the gap between the wave vectors of the ground state's edges is 1.55 eV before any shift."]}, "run_times": {"this_property": ["Our DFT code, r²SCAN single point (8 atoms, 75 k-points): 5 s on 4 vCPUs (Intel Xeon).", "Our DFT code, r²SCAN DFPT permittivity and Born charges with their ground state (8 atoms, 75 k-points, 672-point k-mesh for the field's response in a reduced basis): 2.8 min on 16 vCPUs (Intel Xeon).", "The learned potential PET-OMAD, relaxation, and quasi-harmonic phonons in supercells (8-atom unit cell): 85 s on 4 vCPUs (AMD EPYC).", "Our DFT code, r²SCAN+rVV10 single point, 7 runs (8 atoms, 200 k-points): 14 to 19 s each on 4 vCPUs (Intel Xeon), summing to 2.0 min.", "Our DFT code, r²SCAN+rVV10 single point with band energies, 9 runs (8 atoms, 75 k-points): from 14 s (bands at 14 k-points) to 23 s (bands at 37 k-points) on 4 vCPUs (Intel Xeon), summing to 2.9 min.", "The learned potential PET-MAD, relaxation, and quasi-harmonic phonons in supercells (8-atom unit cell): 2.2 min on 4 vCPUs (AMD EPYC)."]}}